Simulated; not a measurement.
{"material": "amorphous SiO₂/largely crystalline HfO₂ with an oxide layer of 75% Sr and 25% Al", "family": "dipole layers between amorphous silica and largely crystalline hafnia", "design": {"dopant": "Al", "codopant": "Sr", "share": 75}, "added_cations_1e14_per_cm2": {"Al": 1.81, "Sr": 5.44}, "method": "Learned potentials made this structure. NEP89 quenched the two films, and PET-MAD relaxed them, and then, with every mass set to 25 u, melted the middle of the stack at 5000 K, held it at 3200 K for 4.5 ps, cooled it to 1400 K in 9 ps and then to 100 K, and relaxed it. r²SCAN at 500 eV (PAW, Γ point, dipole correction) then relaxed it for up to 12 steps, towards 0.12 eV/Å. Atoms tagged 0 stayed where the potentials put them, and those tagged 2 moved as one body. The undoped stacks' and crystalline oxides' values were calculated beforehand in the DFT code, with the same PAW files. A threshold shift is the vacuum step of a blank, which is the same stack with a layer of HfO₂, less this stack's.", "check_against_measurements": "This method missed its check: for six elements, differences between mean shifts were 0.32 V off, where 0.25 was allowed and predicting no change gives 0.44. That supports a large change's direction, and not its size. The other quantities are unchecked. Measured with Al alone, in other stacks: +40 mV for each 10¹⁴/cm² (Suarez-Segovia et al., IEEE Electron Device Letters), and +0.12 V for 0.56 nm of its oxide (Zheng et al., IEEE Transactions on Electron Devices, 2022). Measured with Sr alone, in other stacks: the most negative of five caps of unknown dose (Kirsch et al., Applied Physics Letters, 2008), whose shifts were 0.25 to 0.6 V in size (Sivasubramani et al., VLSI Symposium 2007).", "limits": "There is no silicon channel, gate metal or fixed charge, and the layer was put at the interface by hand. The potentials have no explicit long-range electrostatics. PET-MAD's energies favour large dipoles more than r²SCAN's do, so it probably exaggerates differences between layers. The slab's free faces can set its gap. The melt's height is fixed by an assumed volume for each oxide, which the added thickness mostly repeats.", "note": "This is one small glass. Its step scatters from glass to glass by 0.6 to 1.2 V, depending on the layer, so only the mean of many is a prediction. A state's shares are as the DFT code divides it among the atoms, and another division would give other shares.", "zero_of_the_shifts": "The blank only adds HfO₂ to HfO₂, which should shift nothing, yet its vacuum step lies 0.26 ± 0.05 V from that of the stack with no layer, for an unknown cause. So the zero of these shifts is unsure by about that much, and those from the blank were mostly more negative than the measured ones.", "threshold_shift_of_all_cells_V": {"mean": -0.864, "standard_error": 0.083, "cells": 128, "mean_from_the_stack_with_no_layer": -0.599}, "r2SCAN": {"vacuum_step_hafnia_less_silica_eV": -0.352, "slab_gap_eV": 4.074, "highest_filled_state_shares": {"O": 0.94, "Si": 0.01, "Hf": 0.03, "Al": 0.0, "Sr": 0.01}, "lowest_empty_state_shares": {"O": 0.45, "Si": 0.03, "Hf": 0.49, "Al": 0.0, "Sr": 0.03}, "threshold_shift_V": -1.592, "largest_force_left_eV_per_angstrom": 0.118, "dopants": {"Al": {"effective_coordination_number": 4.34, "oxygen_bond_angstrom": 1.79, "share_of_its_oxygens_on_Si": 0.29, "share_of_its_oxygens_on_Hf": 0.71}, "Sr": {"effective_coordination_number": 5.66, "oxygen_bond_angstrom": 2.56, "share_of_its_oxygens_on_Si": 0.48, "share_of_its_oxygens_on_Hf": 0.52}}, "Si_O_Si_bridges": 43, "oxygens_on_one_Si": 10, "O_O_bonds": 0}, "structure_from_the_learned_potentials": {"cell_angstrom": [10.5, 10.5, 29.0], "elements": "O O O O O Si Si O Si Si Si Si O O O O O O Si O O O Si O Si Si O Si Si O O O O O O Si O O O O Si O O O O Si Si Si O O O Si Si Si O O O O O O O Si O O O Si O O Si Si O O Hf Hf O Hf Hf O Hf O O O O O Hf O O O O Hf O O Hf Hf Hf Hf Hf O Hf O O Hf Hf O O O O O O O O Hf O O Hf O Hf O O O O O Hf O O Hf O O O O O Hf O O O O Hf O Hf O O O Hf O Al O O Sr Sr O O O O Al O O Sr Sr Sr O Sr", "tags": "11100010101011010011110001001100010111001110101101010011110111000111000021212112221112111112212111112221211122222222222121111112212221112112122211111111111111111", "positions_angstrom": [[7.259, 0.604, 9.821], [1.176, 7.789, 9.804], [9.996, 1.14, 12.24], [3.056, 2.138, 5.415], [9.836, 2.84, 7.708], [6.588, 8.017, 8.664], [10.413, 4.842, 12.451], [6.633, 6.939, 7.46], [2.671, 8.268, 9.435], [5.746, 5.693, 6.972], [7.858, 5.474, 13.852], [9.728, 3.36, 6.153], [9.301, 9.697, 10.664], [0.495, 1.706, 9.834], [7.892, 8.933, 8.51], [8.628, 2.715, 10.571], [4.562, 0.267, 6.582], [6.863, 2.815, 7.648], [6.099, 7.163, 11.733], [4.609, 10.154, 15.528], [7.215, 4.314, 14.761], [6.573, 7.416, 10.165], [1.737, 2.535, 6.248], [1.404, 1.349, 7.325], [3.181, 6.99, 6.828], [0.943, 6.195, 10.107], [0.522, 5.616, 8.657], [4.098, 9.515, 7.449], [9.811, 9.993, 12.2], [2.472, 5.749, 15.723], [2.936, 9.624, 8.6], [5.341, 8.984, 8.338], [10.031, 4.957, 6.278], [8.948, 9.59, 13.461], [1.696, 6.51, 6.427], [10.121, 2.27, 11.083], [5.955, 8.555, 12.499], [3.391, 4.957, 13.237], [3.284, 7.019, 8.462], [5.412, 4.876, 8.334], [2.347, 8.849, 12.358], [0.436, 3.505, 11.702], [8.588, 6.613, 14.769], [1.871, 3.975, 7.017], [3.162, 9.899, 13.312], [6.883, 3.196, 6.053], [2.293, 4.768, 14.436], [3.108, 9.949, 15.035], [3.531, 8.483, 6.326], [2.511, 8.467, 15.406], [0.426, 2.668, 5.293], [3.248, 6.042, 12.055], [5.512, 3.273, 8.448], [0.095, 1.511, 8.28], [10.361, 6.009, 11.295], [6.984, 6.169, 12.646], [2.328, 5.609, 10.771], [0.861, 5.156, 13.73], [6.562, 4.777, 5.923], [3.178, 8.867, 10.912], [6.738, 1.656, 12.181], [8.514, 10.163, 9.319], [9.449, 0.382, 8.182], [4.343, 6.039, 6.248], [8.344, 2.953, 5.445], [7.15, 2.023, 10.691], [5.844, 2.78, 9.97], [4.678, 6.403, 11.475], [0.892, 5.282, 7.118], [4.426, 1.811, 6.206], [4.299, 2.592, 7.629], [5.72, 2.302, 5.358], [7.362, 1.726, 23.277], [0.344, 2.89, 19.545], [2.109, 0.582, 23.697], [9.357, 0.067, 18.166], [3.862, 1.732, 23.277], [6.359, 8.702, 17.52], [1.23, 2.289, 16.186], [2.106, 5.836, 23.705], [0.359, 2.986, 21.698], [9.109, 8.275, 23.646], [5.809, 6.975, 19.393], [9.237, 1.646, 19.658], [3.776, 2.837, 19.449], [5.614, 0.582, 23.7], [3.44, 1.543, 17.691], [5.186, 7.002, 15.673], [0.373, 6.483, 17.823], [7.276, 2.231, 19.664], [2.254, 9.464, 20.117], [0.357, 5.511, 21.89], [3.857, 6.986, 23.274], [2.142, 0.144, 18.501], [9.11, 9.643, 22.168], [7.324, 5.313, 19.339], [7.185, 8.64, 19.468], [5.794, 4.116, 20.102], [0.116, 7.72, 19.429], [9.154, 9.358, 19.921], [9.107, 5.834, 23.707], [0.358, 1.728, 23.278], [5.611, 9.647, 22.172], [5.385, 1.63, 19.235], [5.609, 5.838, 23.704], [0.478, 1.307, 17.879], [7.327, 0.239, 18.681], [2.049, 1.704, 19.85], [7.362, 0.26, 21.879], [5.609, 3.024, 23.652], [9.11, 3.02, 23.66], [2.108, 9.649, 22.168], [2.106, 8.277, 23.64], [0.358, 8.237, 21.687], [7.36, 6.983, 23.277], [0.358, 0.264, 21.882], [9.109, 4.393, 22.185], [7.369, 2.983, 21.698], [5.605, 8.278, 23.646], [2.492, 3.295, 15.002], [3.86, 8.238, 21.688], [2.011, 4.265, 20.02], [2.144, 5.45, 18.279], [3.773, 4.227, 18.062], [8.877, 9.961, 16.394], [5.425, 0.308, 17.494], [6.345, 1.5, 16.281], [7.364, 8.232, 21.69], [3.858, 5.51, 21.891], [3.757, 6.912, 17.761], [3.863, 0.264, 21.884], [5.609, 4.398, 22.182], [2.111, 3.023, 23.652], [9.142, 4.321, 20.07], [8.596, 6.994, 19.364], [0.891, 3.803, 17.714], [0.357, 6.985, 23.274], [3.745, 9.489, 18.074], [3.82, 8.125, 19.575], [9.108, 0.577, 23.698], [5.462, 9.424, 20.133], [7.361, 5.51, 21.89], [2.106, 4.396, 22.181], [3.861, 2.986, 21.695], [5.675, 7.025, 17.427], [1.91, 0.428, 15.541], [10.041, 2.709, 15.465], [9.202, 4.839, 16.592], [5.092, 10.483, 11.642], [6.904, 5.765, 17.43], [7.558, 3.498, 18.22], [2.503, 7.307, 12.801], [0.506, 9.23, 18.116], [3.497, 7.157, 15.98], [0.808, 9.293, 12.338], [2.066, 6.93, 19.717], [5.555, 3.789, 16.397], [10.418, 8.453, 15.404], [6.905, 8.64, 14.865], [8.948, 4.576, 12.992], [8.068, 1.811, 14.428]]}, "structure_after_r2SCAN": {"cell_angstrom": [10.5, 10.5, 29.0], "elements": "O O O O O Si Si O Si Si Si Si O O O O O O Si O O O Si O Si Si O Si Si O O O O O O Si O O O O Si O O O O Si Si Si O O O Si Si Si O O O O O O O Si O O O Si O O Si Si O O Hf Hf O Hf Hf O Hf O O O O O Hf O O O O Hf O O Hf Hf Hf Hf Hf O Hf O O Hf Hf O O O O O O O O Hf O O Hf O Hf O O O O O Hf O O Hf O O O O O Hf O O O O Hf O Hf O O O Hf O Al O O Sr Sr O O O O Al O O Sr Sr Sr O Sr", "tags": "11100010101011010011110001001100010111001110101101010011110111000111000021212112221112111112212111112221211122222222222121111112212221112112122211111111111111111", "positions_angstrom": [[7.184, 0.608, 9.716], [1.11, 7.826, 9.709], [10.036, 1.078, 12.219], [3.056, 2.138, 5.415], [9.836, 2.84, 7.708], [6.588, 8.017, 8.664], [10.234, 4.87, 12.318], [6.633, 6.939, 7.46], [2.632, 8.265, 9.408], [5.746, 5.693, 6.972], [7.669, 5.432, 13.72], [9.728, 3.36, 6.153], [9.235, 9.73, 10.613], [0.5, 1.706, 9.827], [7.892, 8.933, 8.51], [8.586, 2.611, 10.555], [4.562, 0.267, 6.582], [6.863, 2.815, 7.648], [5.944, 7.219, 11.646], [4.345, 10.062, 15.326], [7.044, 4.218, 14.555], [6.56, 7.378, 10.134], [1.737, 2.535, 6.248], [1.404, 1.349, 7.325], [3.181, 6.99, 6.828], [0.867, 6.251, 10.074], [0.522, 5.616, 8.657], [4.098, 9.515, 7.449], [9.702, 9.953, 12.157], [2.268, 5.618, 15.553], [2.936, 9.624, 8.6], [5.341, 8.984, 8.338], [10.031, 4.957, 6.278], [8.75, 9.571, 13.349], [1.696, 6.51, 6.427], [10.085, 2.224, 11.075], [5.733, 8.64, 12.337], [3.255, 4.878, 13.104], [3.284, 7.019, 8.462], [5.412, 4.876, 8.334], [2.174, 8.78, 12.302], [0.323, 3.53, 11.628], [8.418, 6.529, 14.667], [1.871, 3.975, 7.017], [2.868, 9.93, 13.22], [6.883, 3.196, 6.053], [2.096, 4.674, 14.246], [2.823, 9.869, 14.924], [3.531, 8.483, 6.326], [2.23, 8.373, 15.208], [0.426, 2.668, 5.293], [3.164, 6.016, 11.972], [5.512, 3.273, 8.448], [0.095, 1.511, 8.28], [10.246, 6.072, 11.206], [6.764, 6.27, 12.648], [2.226, 5.617, 10.706], [0.679, 5.168, 13.597], [6.562, 4.777, 5.923], [3.061, 8.85, 10.897], [6.662, 1.568, 12.137], [8.464, 10.193, 9.28], [9.449, 0.382, 8.182], [4.343, 6.039, 6.248], [8.344, 2.953, 5.445], [7.091, 1.96, 10.663], [5.81, 2.778, 9.968], [4.562, 6.411, 11.345], [0.892, 5.282, 7.118], [4.426, 1.811, 6.206], [4.299, 2.592, 7.629], [5.72, 2.302, 5.358], [7.032, 1.618, 22.952], [0.029, 2.795, 19.249], [1.779, 0.475, 23.372], [9.041, 0.008, 17.91], [3.531, 1.625, 22.952], [6.084, 8.602, 17.232], [0.968, 2.247, 15.95], [1.776, 5.728, 23.38], [0.028, 2.878, 21.373], [8.779, 8.168, 23.321], [5.529, 6.877, 19.096], [8.914, 1.556, 19.383], [3.458, 2.749, 19.147], [5.283, 0.474, 23.375], [3.129, 1.498, 17.416], [4.924, 6.924, 15.387], [0.092, 6.435, 17.493], [6.948, 2.142, 19.368], [1.887, 9.351, 19.775], [0.026, 5.404, 21.565], [3.526, 6.878, 22.95], [1.816, 0.072, 18.179], [8.779, 9.536, 21.843], [7.009, 5.222, 19.036], [6.889, 8.54, 19.181], [5.484, 4.016, 19.78], [-0.173, 7.644, 19.123], [8.853, 9.259, 19.618], [8.776, 5.726, 23.382], [0.028, 1.621, 22.953], [5.28, 9.539, 21.847], [5.056, 1.518, 18.997], [5.278, 5.73, 23.379], [0.137, 1.266, 17.601], [7.015, 0.145, 18.419], [1.724, 1.602, 19.549], [7.031, 0.153, 21.554], [5.278, 2.917, 23.327], [8.779, 2.913, 23.335], [1.778, 9.542, 21.843], [1.775, 8.169, 23.316], [0.028, 8.13, 21.363], [7.029, 6.875, 22.952], [0.028, 0.156, 21.557], [8.778, 4.285, 21.86], [7.038, 2.876, 21.374], [5.275, 8.171, 23.322], [2.259, 3.167, 14.72], [3.529, 8.13, 21.363], [1.692, 4.166, 19.7], [1.864, 5.371, 17.971], [3.499, 4.164, 17.779], [8.55, 9.997, 16.109], [5.129, 0.214, 17.275], [6.016, 1.417, 16.057], [7.033, 8.125, 21.365], [3.528, 5.403, 21.566], [3.502, 6.846, 17.488], [3.532, 0.156, 21.559], [5.278, 4.291, 21.857], [1.78, 2.916, 23.327], [8.825, 4.227, 19.736], [8.309, 6.902, 19.03], [0.609, 3.739, 17.411], [0.027, 6.877, 22.949], [3.423, 9.422, 17.77], [3.503, 8.051, 19.266], [8.777, 0.47, 23.373], [5.14, 9.325, 19.798], [7.03, 5.402, 21.566], [1.776, 4.289, 21.856], [3.53, 2.878, 21.37], [5.396, 6.932, 17.149], [1.626, 0.306, 15.493], [9.826, 2.678, 15.157], [8.932, 4.74, 16.395], [4.79, 10.646, 11.758], [6.599, 5.663, 17.132], [7.241, 3.386, 17.904], [2.44, 7.259, 12.754], [0.167, 9.16, 17.787], [3.246, 7.067, 15.717], [0.609, 9.099, 12.286], [1.762, 6.832, 19.407], [5.282, 3.709, 16.095], [10.17, 8.314, 15.336], [6.71, 8.548, 14.684], [8.736, 4.641, 12.746], [7.873, 1.544, 14.406]]}, "run_times": ["melt and quench of 2 cells with the learned potential PET-MAD, 64 runs (161 atoms): 2,512 to 5,317 s each on 4 vCPUs (AMD EPYC, Intel Xeon).", "r²SCAN relaxation, 128 runs (161 atoms): 124 to 1,238 s each on 16 vCPUs (AMD EPYC, Intel Xeon).", "HSE06 single point, 4 runs (161 atoms): 548 to 778 s each on 16 vCPUs (AMD EPYC, Intel Xeon)."]}